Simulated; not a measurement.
{"formula": "MgAl2Si2", "space_group": "P-3m1", "property": "pair of antisites", "of": {"defect": "Al and Mg on each other's sites", "charge": 0}, "method": {"name": "r²SCAN supercell, relaxed in a fixed cell", "program": "dft", "known_error": "It wasn't checked against measurement; in our tests larger cells changed it by up to 0.52 eV, and may change it by more where the two atoms aren't neighbours or leave their sites."}, "notes": ["Two nearby atoms of unlike elements, from among Al, Mg and Si, were exchanged in a supercell of 50 atoms that repeats every 9.7 Å, and all atoms were relaxed in the fixed cell."], "structure": {"cell": {"a": 4.065, "c": 6.668}, "sites": [["Mg", "1a", 0, 0, 0], ["Al", "2d", "1/3", "2/3", 0.3661], ["Si", "2d", "1/3", "2/3", 0.7543]], "relaxed_in": "r²SCAN", "starting_structure": "a calculated one from the Materials Project"}, "values": {"energy_to_exchange_two_nearby_atoms_eV": 1.14}, "ground_state": {"method": "r²SCAN", "program": "dft", "energy_above_hull_meV_per_atom": 38, "magnetic_order": "none"}, "notes_on_the_results": {"notes": ["The cheapest pair is Al–Mg (3.39 Å), whose exchange takes 1.14 eV.", "The mean distance to the atoms that were nearest to each site goes from 2.51 to 2.61 Å with Mg on Al's site (4 Si) and from 2.86 to 2.79 Å with Al on Mg's site (6 Si).", "A learned potential (PET-OMat) gave DFT its first guesses, and found no other low minimum by pushing the atoms around this pair, leaving aside any in which it goes back. Also relaxed: Al–Si (2.48 Å), 0.41 eV higher; Al–Si (2.59 Å), 0.54 eV higher. That comparison is only on the relaxation's coarser k-points. A further pair was relaxed only with that potential, which puts Mg–Si (2.86 Å) higher, though it can misrank them."]}, "run_times": {"this_property": ["The learned potential PET-OMat, relaxations of a supercell with an antisite pair (50 atoms, 4 defect positions): 40 s on 16 vCPUs (AMD EPYC).", "r²SCAN relaxation in a fixed cell, 4 runs (50 atoms, 3×3×3 k-mesh): from 37 s (5 steps) to 72 s (4 steps) on 16 vCPUs (Intel Xeon), summing to 3.9 min.", "r²SCAN single point, 2 runs: 24 s (5 atoms, 1,800 k-points) and 3.4 min (50 atoms, 180 k-points) on 16 vCPUs (Intel Xeon).", "r²SCAN single point (5 atoms, 270 k-points): 12 s on 4 vCPUs (Intel Xeon).", "Together these used 2.2 vCPU-hours.", "Its runs, timed or not, include those on the perfect crystal."]}}